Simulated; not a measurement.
{"formula": "C18H11BF2N2O2", "space_group": "P2_1", "property": "relaxed structure and formation energy", "method": {"name": "r²SCAN+rVV10", "program": "dft", "known_error": "On molecular and organic crystals with hydrogen in our tests, none with a Hubbard U, it put 14 formation energies 0.1 eV per atom below their measured enthalpies, and made volumes 5% too small, on average. Its competing phases and elements may have used any of our builds. Put on one zero, their energies agreed within 0.13 meV per atom in nine of ten, but about one magnetic run in fifty ended in another state."}, "notes": ["The hull is built from a list of measured and predicted phases of these elements, in the same method. Most of those were relaxed by a learned potential and then loosely by DFT, which in a few left the potential's cell as it was.", "The formation energy leaves out zero-point energy, which matters with so much hydrogen.", "The cohesive energy is relative to free atoms, and not to free molecules.", "An organic compound can lie far above the hull and still keep, since its bonds change only over high barriers.", "The groups are judged by their atoms' distances, and leave out bonds to metals.", "A label such as C1 counts that element's sites, in the structure's order.", "The formation energy is relative to graphite, H₂ molecules, α-rhombohedral B, O₂ molecules, N₂ molecules and F₂ molecules.", "Our list of phases has no other structure of this formula, so none was compared."], "caution": "Some of these results are doubtful; see the notes after them.", "structure": {"cell": {"a": 7.337, "b": 9.749, "c": 9.728, "beta": 94.12}, "sites": [["C", "2a", 0.0148, 0, 0.3982], ["C", "2a", 0.0458, 0.223, 0.3504], ["C", "2a", 0.0849, 0.6645, 0.7448], ["C", "2a", 0.1095, 0.1193, 0.4396], ["C", "2a", 0.1138, 0.9939, 0.8529], ["C", "2a", 0.1612, 0.8641, 0.9025], ["C", "2a", 0.1631, 0.0869, 0.9596], ["C", "2a", 0.1709, 0.7232, 0.8641], ["C", "2a", 0.2416, 0.0138, 0.0717], ["C", "2a", 0.2685, 0.6553, 0.9748], ["C", "2a", 0.2925, 0.5186, 0.0064], ["C", "2a", 0.3281, 0.7565, 0.0865], ["C", "2a", 0.3378, 0.5865, 0.2508], ["C", "2a", 0.3536, 0.4861, 0.1477], ["C", "2a", 0.38, 0.5541, 0.3884], ["C", "2a", 0.4162, 0.3553, 0.1863], ["C", "2a", 0.4477, 0.4244, 0.4236], ["C", "2a", 0.4671, 0.3252, 0.3225], ["H", "2a", 0.0232, 0.8979, 0.4409], ["H", "2a", 0.0546, 0.0198, 0.7516], ["H", "2a", 0.0938, 0.3274, 0.3479], ["H", "2a", 0.1446, 0.1965, 0.9558], ["H", "2a", 0.2121, 0.1281, 0.5243], ["H", "2a", 0.2953, 0.0475, 0.172], ["H", "2a", 0.3612, 0.6314, 0.4661], ["H", "2a", 0.4232, 0.2774, 0.1075], ["H", "2a", 0.4766, 0.7715, 0.0984], ["H", "2a", 0.4839, 0.4014, 0.531], ["H", "2a", 0.4827, 0.7236, 0.6507], ["B", "2a", 0.2546, 0.4301, 0.7695], ["O", "2a", 0.2569, 0.4158, 0.9223], ["O", "2a", 0.2733, 0.715, 0.2185], ["N", "2a", 0.1016, 0.5266, 0.712], ["N", "2a", 0.2389, 0.8795, 0.0363], ["F", "2a", 0.2286, 0.3007, 0.7152], ["F", "2a", 0.4232, 0.485, 0.7383]], "relaxed_in": "r²SCAN+rVV10", "before_relaxation": {"source": "a measured one from the Crystallography Open Database", "space_group": "P2_1", "cell": {"a": 7.539, "b": 9.816, "c": 9.815, "beta": 95.3}, "sites": [["C", "2a", 0.0125, 0, 0.3966], ["C", "2a", 0.0474, 0.2187, 0.3476], ["C", "2a", 0.083, 0.6624, 0.747], ["C", "2a", 0.1077, 0.1176, 0.4368], ["C", "2a", 0.1092, 0.9892, 0.8569], ["C", "2a", 0.1586, 0.8609, 0.9038], ["C", "2a", 0.1606, 0.0811, 0.9629], ["C", "2a", 0.1688, 0.7204, 0.865], ["C", "2a", 0.2426, 0.0094, 0.0721], ["C", "2a", 0.2689, 0.653, 0.9747], ["C", "2a", 0.2941, 0.5186, 0.0061], ["C", "2a", 0.3285, 0.7536, 0.0864], ["C", "2a", 0.3402, 0.5834, 0.2493], ["C", "2a", 0.355, 0.4846, 0.1467], ["C", "2a", 0.3824, 0.5524, 0.3855], ["C", "2a", 0.4189, 0.3557, 0.1864], ["C", "2a", 0.4491, 0.4243, 0.4203], ["C", "2a", 0.4692, 0.3266, 0.3213], ["H", "2a", 0.0272, 0.914, 0.4407], ["H", "2a", 0.0514, 0.0111, 0.7695], ["H", "2a", 0.0871, 0.3106, 0.3496], ["H", "2a", 0.142, 0.1768, 0.9599], ["H", "2a", 0.1968, 0.126, 0.5114], ["H", "2a", 0.2918, 0.0465, 0.1566], ["H", "2a", 0.366, 0.618, 0.4545], ["H", "2a", 0.4276, 0.2871, 0.1191], ["H", "2a", 0.4606, 0.766, 0.0924], ["H", "2a", 0.4815, 0.4032, 0.5138], ["H", "2a", 0.4824, 0.7399, 0.6536], ["B", "2a", 0.2535, 0.4294, 0.771], ["O", "2a", 0.2579, 0.415, 0.9216], ["O", "2a", 0.2736, 0.7126, 0.2159], ["N", "2a", 0.1029, 0.5254, 0.7133], ["N", "2a", 0.2395, 0.8756, 0.0359], ["F", "2a", 0.2254, 0.302, 0.7164], ["F", "2a", 0.4147, 0.4836, 0.7389]]}}, "values": {"formation_energy_eV_per_atom": -0.306, "energy_above_hull_meV_per_atom": 261, "cohesive_energy_eV_per_atom": 5.52, "band_gap_eV": 1.85, "gap_is_direct": false, "least_direct_gap_eV": 1.86, "density_g_per_cm3": 1.61, "volume_Å3_per_atom": 9.64, "magnetic_order": "none", "covalent_groups_of_non_metals_per_formula_unit": {"C18H11BF2N2O2": 1}, "dimensions_of_bonding": 0, "is_polar": true, "nearest_neighbours_Å": {"C–H": 1.08, "C–O": 1.31, "C–N": 1.35, "B–F": 1.38, "C–C": 1.38}, "neighbours": {"C1 and C9": "1 H at 1.08 Å, 1 N at 1.35 Å and 1 C at 1.39 to 1.40 Å (N–C–C 107 to 110°)", "C2, C4, C5, C7, C15, C16, C17 and C18": "1 H at 1.08 Å and 2 C at 1.38 to 1.41 Å (C–C–C 107 to 121°)", "C3 and C6": "1 N at 1.39 Å and 2 C at 1.39 to 1.43 Å", "C8, C10 and C14": "3 C at 1.38 to 1.51 Å", "C11 and C13": "1 O at 1.31 to 1.37 Å and 2 C at 1.38 to 1.45 Å", "C12": "1 H at 1.10 Å, 1 O at 1.43 Å, 1 N at 1.44 Å and 1 C at 1.51 Å", "H1, H2, H3, H4, H5, H6, H7, H8, H9, H10 and H11": "1 C at 1.08 to 1.10 Å", "B": "2 F at 1.38 and 1.40 Å, 1 O at 1.49 Å and 1 N at 1.54 Å", "O1": "1 C at 1.31 Å and 1 B at 1.49 Å (C–O–B 123°)", "O2": "2 C at 1.37 and 1.43 Å (110° apart)", "N1": "2 C at 1.35 and 1.39 Å (108° apart) and 1 B at 1.54 Å", "N2": "3 C (1 at 1.35, 1 at 1.39 and 1 at 1.44 Å)", "F1 and F2": "1 B at 1.38 to 1.40 Å"}, "lowest_mixture_of_other_formulas": [{"formula": "C", "share_of_atoms": 0.486}, {"formula": "NH4F", "space_group": "P-43m", "share_of_atoms": 0.289, "formation_energy_eV_per_atom": -0.962, "structure_is_from": "our own calculations"}, {"formula": "NH4B3O5", "space_group": "C2/c", "share_of_atoms": 0.072, "formation_energy_eV_per_atom": -1.793, "structure_is_from": "the Materials Project"}, {"formula": "CH4", "space_group": "I-43m", "share_of_atoms": 0.069, "formation_energy_eV_per_atom": -0.258, "structure_is_from": "the Materials Project"}, {"formula": "H3BO3", "space_group": "P-1", "share_of_atoms": 0.065, "formation_energy_eV_per_atom": -1.633, "structure_is_from": "the Materials Project"}, {"formula": "NH4BF4", "space_group": "Pnma", "share_of_atoms": 0.018, "formation_energy_eV_per_atom": -1.911, "structure_is_from": "the Materials Project"}], "energy_above_that_mixture_meV_per_atom": 261}, "measured": ["Measured at 150 K: a = 7.539 Å, b = 9.816 Å, c = 9.815 Å and β = 95.30° (Singh et al., Dalton transactions, 2013; COD 7022126). The relaxed volume is 4.0% smaller. In the measured cell, the relaxed fractional coordinates put every atom but H within 0.07 Å of its measured place, and every H within 0.20 Å. A measured place of H is often rough, above all where it was found with X-rays, which hardly see H and put it too near the atom that it is bonded to."], "notes_on_the_results": {"notes": ["DFT reaches this structure both by itself and after a learned potential has taken the relaxation's first steps. No distortion of lower symmetry was looked for, except any that an order of spins or orbitals brings, so the crystal may be unstable against one.", "The strongest bonds, judged by their lengths, form separate C₁₈H₁₁BO₂N₂F₂ groups, and the shortest contact between those is H–H at 2.14 Å. Between atoms other than H it is C–F at 2.98 Å.", "The NH₄F in the mixture lies 11 meV per atom below a measured form, which is in space group P6_3mc (COD 2107259).", "No moments survive from a start with parallel spins.", "The band gap is indirect, from the zone-boundary point k = (0, 0, 0.5) to a point near k = (0.23, 0, −0.29). At their nearest, the two edges' k-points lie 0.25 Å⁻¹ apart. The least direct gap lies at a point near k = (0.02, 0, −0.11). Here k is in the reciprocal axes of the conventional cell.", "In our tests on crystals of molecules, so narrow a gap in r²SCAN+rVV10 was typically 25 to 40% narrower than HSE06's, which may itself be too narrow."]}, "run_times": {"relaxation_and_ground_state": ["The learned potential PET-MAD, first guess at the structure, which DFT may not use (72 atoms): 68 s on 4 vCPUs (AMD EPYC).", "r²SCAN+rVV10 single point, 2 runs (72 atoms, spin-polarised): 12 s (12 k-points) and 22 s (16 k-points) on 16 vCPUs.", "r²SCAN+rVV10 relaxation, 5 runs (72 atoms): from 8 s (16 k-points, 2 steps) to 58 s (12 k-points, 14 steps) on 16 vCPUs, summing to 3.3 min.", "r²SCAN+rVV10 single point with band energies, 3 runs (72 atoms, 16 k-points): from 22 s (bands at 10 k-points) to 2.5 min (bands at 68 k-points) on 16 vCPUs (Intel Xeon), summing to 3.2 min.", "Together these used 2.0 vCPU-hours."]}}